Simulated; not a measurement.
{"kind": "a ferroelectric domain wall's energy and its barrier to moving", "material": "BeO", "phase": "wurtzite (P6₃mc), whose non-polar parent has flat hexagonal layers. That phase is assumed, and needn't be the stable one, nor switch in practice", "condition": "a bulk crystal strained across its polar axis, by +2% in both directions, with c relaxed, as in a film", "wall": "180° wall on (31-40), an IDB* with a kink every 3½ cells, whose step moves those kinks", "method": "Plane-wave PAW DFT at 0 K, with no applied field and no zero-point energy, in our DFT code, whose builds are named with the runs below. The main method is r²SCAN+rVV10, on whose forces the structures were relaxed. The periodic cell has 140 sites and two walls, and is 23 Å long. Its first two vectors are the single domain's, and its third was free, under that domain's own stress, so that the energies are enthalpies. The two domains were joined at a plane and relaxed, from 3 starts. The learned potential PET-MAD then relaxed 15 shaken or shifted copies of one wall, and found no other low form that passed our tests. The step is a climbing elastic band of 7 images, on which one wall moves by 0.66 Å to its next like place, everywhere at once. PET-MAD relaxed 4 starting paths, and DFT 2 of them, with steps that the potential proposed. All that was done again in r²SCAN and PBEsol, each from its own relaxed crystal. The values in LDA and HSE06 are single points on the main method's structures, stretched to each one's own lattice, which tend to agree better than separate relaxations would. Our DFT code's energies are on a 4×2×1 k-mesh through Γ, where the relaxations had it shifted, at a cutoff of 540 eV (510 in HSE06). Its search for lower electronic states was on for each of those points, which were closed shells, without spin. A real wall moves far more easily, by small nuclei and with the help of heat.", "numerical_checks": "In a few early wurtzites and PbTiO₃, VASP's wall energies and barriers on the same structures lay within 3% of these. In 19 walls a search three times as wide changed no energy by over 0.1%, and lowered no barrier by over 3.4 mJ/m² (7%). In short cells of 17 wurtzites and PbTiO₃ the RPA's wall energies lay 3 to 14% over r²SCAN's, and its barriers within 9%. In AgI, CuI and CuBr its energies were 25 to 290% higher, and its barriers up to 41%. In nine fluorites its energies lay within 3%, but for the Pbca wall's, which were about 10 mJ/m² (35 to 71%) lower, and its barriers were up to 54% higher. In longer cells GaN's values moved by under 1%, and the energy and barrier of PbTiO₃'s 90° wall by 1.5 and 11%.", "series": ["The 180° wall on (31-40), an IDB* with a kink every 3½ cells, whose step moves those kinks, in bulk BeO that is strained across its polar axis, changing the biaxial strain"], "lab_check": "No measured barrier or binding energy was found, nor any directly measured wall energy, so those are unchecked. The main method met five of six marks on walls' structure and gap, which were set beforehand. At GaN's (10-10) wall one domain's Ga layers lie 7.5 pm along c from the other's N layers, against a measured 8 ± 1 (7% less), and the wall expands by 4.7 pm, against 0 ± 4, which is the miss (1.7% of the planes' spacing; Labat et al., doi:10.1021/acsnano.5b03857). That plane is lower than (11-20), as is seen. The gap there is unchanged within 0.4%, where luminescence suggests a fall of 0.55% (arXiv:1607.04036). That met its mark only barely, so small changes of a gap shouldn't be trusted. In GaN with 31% Sc, the steps between facing columns are 2% larger for the metals, and 15% smaller for N, than those imaged in a film that its authors modelled at that share (arXiv:2312.08645).", "wall_energy_mJ_per_m2": {"r²SCAN+rVV10": 231.9, "r²SCAN": 217.7, "PBEsol": 223.3, "LDA": 249.9, "HSE06": 209.0}, "barrier_to_one_step_mJ_per_m2": {"r²SCAN+rVV10": 128.9, "r²SCAN": 128.6, "PBEsol": 121.0, "LDA": 130.5, "HSE06": 128.7}, "agreement": "The methods agree on the sign of the wall's energy, and span 16% of the largest value. The methods agree on the sign of the barrier, and span 7% of the largest value.", "frame": "The wall lies in the xy plane, with the domain A above it and B below, and a step moves it upwards, so that B grows. From the non-polar parent, A's cations are shifted against its anions towards +x, and B's towards −x, and at a 90° wall both towards +z as well. A row is a line of atoms along x.", "in_r²SCAN+rVV10": {"single_domain": {"lattice_Å": {"a": 2.741, "c": 4.333}, "tensile_stress_GPa": {"a": 10.3, "c": 0.0}, "change_of_polarisation_as_the_wall_passes_by_Berry_phases_µC_per_cm2": 237.6}, "expansion_across_the_wall_pm": 3, "offset_of_A's_cation_lattice_from_B's_along_x_and_y_pm": [68, 0], "rows_across_the_wall": {"columns": "element, height above the wall (Å), shift along x (Å) from the middle of its three anions in the basal plane and the two along c", "rows": ["Be -5.4 -0.520", "Be -5.2 -0.519", "Be -4.7 -0.519", "Be -4.5 -0.519", "Be -4.1 -0.521", "Be -3.8 -0.518", "Be -3.4 -0.523", "Be -3.2 -0.520", "Be -2.7 -0.522", "Be -2.5 -0.521", "Be -2.1 -0.522", "Be -1.9 -0.521", "Be -1.4 -0.440", "Be -1.2 -0.523", "Be -0.8 -0.439", "Be -0.5 -0.440", "Be -0.1 -0.440", "Be 0.1 0.441", "Be 0.5 0.440", "Be 0.8 0.439", "Be 1.2 0.523", "Be 1.4 0.440", "Be 1.9 0.521", "Be 2.1 0.523", "Be 2.5 0.521", "Be 2.7 0.522", "Be 3.2 0.520", "Be 3.4 0.523", "Be 3.8 0.518", "Be 4.1 0.521", "Be 4.5 0.518", "Be 4.7 0.519", "Be 5.2 0.519", "Be 5.4 0.520", "Be 5.8 0.520"]}, "bonds_and_charges": {"about": "An ion's neighbours are the counter-ions within 1.27 times the mean of its three shortest bonds.", "in_a_domain": {"Be": {"ions_by_number_of_neighbours": {"4": 2}, "shortest_mean_longest_bond_Å": [1.647, 1.661, 1.666], "least_and_most_Bader_charge": [1.76, 1.76]}, "O": {"least_and_most_Bader_charge": [-1.76, -1.76]}}, "within_2.9_Å_of_the_wall": {"Be": {"ions_by_number_of_neighbours": {"4": 18}, "shortest_mean_longest_bond_Å": [1.631, 1.656, 1.679], "least_and_most_Bader_charge": [1.76, 1.76]}, "O": {"least_and_most_Bader_charge": [-1.76, -1.76]}}, "the_same_at_the_top_of_the_step": {"Be": {"ions_by_number_of_neighbours": {"3": 1, "4": 16}, "shortest_mean_longest_bond_Å": [1.606, 1.653, 1.699], "least_and_most_Bader_charge": [1.76, 1.77]}, "O": {"least_and_most_Bader_charge": [-1.77, -1.75]}}}, "step": {"wall's_area_in_the_cell_Å2": 42.8, "images'_energies_meV": [0, 81, 252, 344, 261, 344, 227, 50, 0], "share_of_the_step's_dipole_by_formal_charges": [0.0, 0.08, 0.19, 0.32, 0.51, 0.68, 0.83, 0.94, 1.0], "furthest_move": "Be, by 0.67 Å", "order": "The cell's 2 moving rows go one after another.", "field_that_would_tilt_every_image_below_the_start_to_first_order_MV_per_cm": 33.0}}, "in_r²SCAN": {"lattice_Å": {"a": 2.745, "c": 4.339}, "tensile_stress_GPa": {"a": 10.2, "c": 0.0}, "change_of_polarisation_as_the_wall_passes_by_Berry_phases_µC_per_cm2": 237.2}, "in_PBEsol": {"lattice_Å": {"a": 2.746, "c": 4.337}, "tensile_stress_GPa": {"a": 9.7, "c": 0.0}, "change_of_polarisation_as_the_wall_passes_by_Berry_phases_µC_per_cm2": 235.9}, "band_edges": {"about": "On the k-mesh, with the potentials lined up in the middles of the domains.", "r²SCAN+rVV10": {"gap_of_a_single_domain_eV": 8.096, "gap_of_the_cell_with_walls_eV": 8.003, "shifts_of_its_valence_and_conduction_edges_eV": [0.06, -0.03]}, "HSE06": {"gap_of_a_single_domain_eV": 9.208, "gap_of_the_cell_with_walls_eV": 9.121, "shifts_of_its_valence_and_conduction_edges_eV": [0.06, -0.03]}}, "structure_in_r²SCAN+rVV10": {"about": "The atoms within 5.5 Å of the plane where the domains were joined, in Å.", "cell": [[4.333, 0.0, 0.0], [0.0, 9.882, 0.0], [0.0, 5.704, 23.097]], "atoms": ["Be 1.745 7.139 -5.391", "O 0.098 7.139 -5.390", "Be -0.421 2.958 -5.170", "O 2.265 2.958 -5.171", "Be 1.745 4.478 -4.732", "O 0.098 4.478 -4.732", "Be -0.421 0.297 -4.510", "O 2.265 0.298 -4.511", "Be 1.744 1.819 -4.076", "O 0.098 1.819 -4.074", "Be -0.420 7.519 -3.852", "O 2.264 7.519 -3.853", "Be 1.743 -0.844 -3.420", "O 0.098 -0.843 -3.417", "Be -0.421 4.859 -3.197", "O 2.264 4.858 -3.196", "Be 1.743 6.377 -2.761", "O 0.098 6.377 -2.758", "Be -0.422 2.195 -2.531", "O 2.268 2.198 -2.534", "Be 1.743 3.716 -2.093", "O 0.101 3.715 -2.096", "Be -0.423 -0.460 -1.868", "O 2.269 -0.463 -1.876", "Be 1.754 1.050 -1.471", "O 0.093 1.051 -1.463", "Be -0.424 6.766 -1.210", "O 2.269 6.762 -1.218", "Be 1.755 8.271 -0.810", "O 0.094 8.274 -0.803", "Be -0.414 4.129 -0.581", "O 2.262 4.119 -0.578", "Be 1.753 5.608 -0.150", "O 0.096 5.617 -0.143", "Be 0.253 1.450 0.150", "O 1.911 1.442 0.143", "Be 2.421 2.929 0.581", "O -0.255 2.939 0.578", "Be 0.252 8.669 0.810", "O 1.912 8.666 0.803", "Be 2.431 0.293 1.210", "O -0.262 0.296 1.218", "Be 0.253 6.008 1.472", "O 1.913 6.008 1.463", "Be 2.430 7.519 1.868", "O -0.262 7.521 1.877", "Be 0.263 3.342 2.093", "O 1.906 3.343 2.096", "Be 2.428 4.863 2.531", "O -0.261 4.860 2.535", "Be 0.263 0.682 2.761", "O 1.909 0.681 2.758", "Be 2.428 2.199 3.197", "O -0.258 2.201 3.196", "Be 0.264 7.902 3.420", "O 1.909 7.902 3.417", "Be 2.427 9.421 3.853", "O -0.258 9.421 3.853", "Be 0.262 5.239 4.076", "O 1.908 5.239 4.074", "Be 2.427 6.761 4.511", "O -0.258 6.760 4.511", "Be 0.261 2.580 4.732", "O 1.908 2.580 4.732", "Be 2.428 4.101 5.170", "O -0.258 4.100 5.170", "Be 0.261 9.802 5.391", "O 1.908 9.802 5.391"]}, "run_times": ["r²SCAN+rVV10 relaxation of the unit cell in our DFT code, with starts or steps proposed by the learned potential PET-MAD, and its Berry phases, 2 runs (4 atoms): 26 to 38 s each on 8 vCPUs (AMD EPYC).", "r²SCAN+rVV10 relaxations and elastic bands of a clean wall in our DFT code, with starts or steps proposed by the learned potential PET-MAD (140 atoms): 1,049 s on 16 vCPUs (AMD EPYC).", "r²SCAN+rVV10 single points in our DFT code, with a search for lower electronic states (140 atoms): 45 s on 16 vCPUs (AMD EPYC).", "LDA relaxation of the unit cell in our DFT code, with starts or steps proposed by the learned potential PET-MAD, and its Berry phases, 2 runs (4 atoms): 24 to 32 s each on 8 vCPUs (AMD EPYC).", "LDA single points in our DFT code, with a search for lower electronic states (140 atoms): 40 s on 16 vCPUs (AMD EPYC).", "HSE06 relaxation of the unit cell in our DFT code, with starts or steps proposed by the learned potential PET-MAD, 2 runs (4 atoms): 17 to 18 s each on 8 vCPUs (AMD EPYC).", "HSE06 single points in our DFT code, with a search for lower electronic states (140 atoms): 35 s on one H200.", "r²SCAN relaxation of the unit cell in our DFT code, with starts or steps proposed by the learned potential PET-MAD, and its Berry phases, 2 runs (4 atoms): 23 to 28 s each on 8 vCPUs (AMD EPYC).", "r²SCAN relaxations and elastic bands of a clean wall in our DFT code, with starts or steps proposed by the learned potential PET-MAD (140 atoms): 607 s on 16 vCPUs (AMD EPYC).", "r²SCAN single points in our DFT code, with a search for lower electronic states (140 atoms): 32 s on 16 vCPUs (AMD EPYC).", "PBEsol relaxation of the unit cell in our DFT code, with starts or steps proposed by the learned potential PET-MAD, and its Berry phases, 2 runs (4 atoms): 20 to 27 s each on 8 vCPUs (AMD EPYC).", "PBEsol relaxations and elastic bands of a clean wall in our DFT code, with starts or steps proposed by the learned potential PET-MAD (140 atoms): 378 s on 16 vCPUs (AMD EPYC).", "PBEsol single points in our DFT code, with a search for lower electronic states (140 atoms): 23 s on 16 vCPUs (AMD EPYC)."]}